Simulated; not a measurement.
{"formula": "CaLa2Mg2", "space_group": "Cmcm", "property": "orbital make-up of the electronic states", "method": {"name": "r²SCAN, with Löwdin's projections of the states", "program": "our DFT code", "known_error": "In our tests on 61 crystals, our DFT code and VASP agreed within 0.05 eV on a centre and 1 point on a share nine times in ten, but another choice of orbitals often changes a share by 10 to 60% of itself, and typically moves a centre by 0.1 eV, or by 0.3 for an early metal's d and 0.7 for a metal's p."}, "notes": ["Our DFT code projects the states on free atoms' orbitals, made orthogonal by Löwdin's method, and our own script averages over energy, so counts and shares are approximate.", "A shell's centre is the mean energy of the middle 80% of its filled states, over all its element's atoms, and its marks are the means around their 10% and 90% points. Its count includes its share of the bonds, so a formally empty shell has one too.", "Energies are from the Fermi level, and states are counted down to −12 eV, or −17 for La 5d. A shell may have gaps between its marks, so its centre is a mean and needn't be a level. Weight in a distant band can pull a mark far out, and the centre too.", "Densities of states are of both spins, and are converged to about 5%, except beside narrow peaks and in dips. Those at the Fermi level are averaged over about 0.1 eV, so beside a steep edge they take in its tail.", "The rest of the states lies in shells that aren't named, such as most elements' outer s, or in no orbital, as between the atoms. Most metals' empty p shells aren't projected on, so their neighbours' counts and shares take in part of that weight.", "The empty d shell of Ca is projected on for the shares, and not for the counts.", "The d shells of Ca and La are wide enough to take in part of the neighbours' states, so their weight in the filled states and at the Fermi level can be too high.", "The f shell of La is empty in the free atom, so its count is mixed in from other states, and its weight in the filled states and at the Fermi level depends much on the projection."], "caution": "The crystal's structure or ground state is in some doubt; see the notes after the results.", "values": {"filled_shells": {"La 5d": {"electrons_per_atom": 2.8, "centre_eV": -0.94, "lower_mark_eV": -2.4, "upper_mark_eV": -0.2}, "La 4f": {"electrons_per_atom": 0.1, "centre_eV": -0.56, "lower_mark_eV": -1.6, "upper_mark_eV": -0.1}}, "states_at_the_fermi_level_per_eV_per_atom": 1.0, "mean_states_per_eV_per_atom_in_ranges_from_the_fermi_level": {"−1.5 to 0 eV": 0.95, "−0.3 to 0 eV": 1.05, "0 to 0.3 eV": 1.0, "0 to 1.5 eV": 1.08}, "shares_at_the_fermi_level_percent": {"La 5d": 55, "Ca 3d": 13, "La 4f": 5, "the rest": 27}, "states_at_the_fermi_level_per_eV_per_atom_of_its_element": {"Ca 3d": 0.67, "La 5d": 1.38, "La 4f": 0.13}}, "structure": {"cell": {"a": 3.867, "b": 29.96, "c": 5.678}, "sites": [["Ca", "4c", 0, 0.1489, 0.25], ["La", "4c", 0, 0.7659, 0.25], ["La", "4c", 0, 0.9559, 0.25], ["Mg", "4c", 0, 0.3618, 0.25], ["Mg", "4c", 0, 0.5547, 0.25]], "relaxed_in": "r²SCAN", "starting_structure": "a calculated one from the Alexandria database"}, "ground_state": {"method": "r²SCAN", "program": "our DFT code", "energy_above_hull_meV_per_atom": 35, "magnetic_order": "ferromagnetic", "kind_of_order_is_decided_in_this_method": false}, "notes_on_the_results": {"notes": ["Within 1.5 eV of the Fermi level the density of states, per eV and atom and averaged over about 0.1 eV, is highest (1.99) at the upper end of that range. Within 1.5 eV of the Fermi level it is lowest (0.62) at the lower end of that range.", "The remaining notes are on the crystal's structure and ground state.", "The magnetic order is undecided, since the lowest states are too close to rank with confidence. DFT often gives a metal weak moments that the real one lacks, so this one's may not be real."]}, "run_times": {"this_property": ["Our DFT code, r²SCAN single point with density of states, 2 runs (10 atoms, 486 k-points, 3,468-point k-mesh for the density of states, spin-polarised): 3.0 to 3.4 min each on 16 vCPUs (AMD EPYC).", "Of these, the runs added for the analysis of the shells (methods run: r²SCAN) used 55 vCPU-minutes.", "Of these, the runs added for the analysis of the Fermi level (methods run: r²SCAN) used 48 vCPU-minutes.", "A calculation may also rest on runs that weren't added for it."]}}